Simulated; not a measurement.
{"formula": "GeO2N", "space_group": "P2/m", "property": "band gap under pressure", "method": {"name": "r²SCAN+rVV10, from cells of slightly less and more volume with the shape and atoms relaxed, at 0 K", "program": "dft", "known_error": "In our tests of r²SCAN on nine mostly stiff crystals without moments, the gap's dE/d ln V was on average 1.0 eV from the measured one and its dE/dP 7 meV per GPa, though a soft crystal's error per GPa can be many times that."}, "notes": ["The remaining notes are on the crystal's structure and ground state.", "The gap in r²SCAN+rVV10 is typically 20 to 30% too narrow, by our tests."], "values": {"gap_slope_with_pressure_meV_per_GPa": null, "gap_slope_with_log_volume_eV": null, "least_direct_gap_slope_with_log_volume_eV": null, "hydrostatic_bulk_modulus_GPa": null}, "structure": {"cell": {"a": 3.751, "b": 3.029, "c": 9.161, "beta": 98.62}, "sites": [["Ge", "2m", 0.2032, 0, 0.3742], ["O", "2m", 0.2785, 0, 0.5777], ["O", "2n", 0.1691, 0.5, 0.2759], ["N", "2m", 0.4247, 0, 0.9441]], "relaxed_in": "r²SCAN+rVV10", "starting_structure": "a calculated one from the Alexandria database"}, "ground_state": {"method": "r²SCAN+rVV10", "program": "dft", "energy_above_hull_meV_per_atom": 150, "band_gap_eV": 3.94, "magnetic_order": "none"}, "notes_on_the_results": {"notes": ["Under pressure the cell's shape doesn't follow smoothly, so the numbers that follow may be far off, and don't count as results. With 2% less and more volume (steps of 0.02 in ln V), and the shape and atoms relaxed, the pressure changes by +0.51 and −0.41 GPa, which is a bulk modulus of 22.9 GPa. Each 1% of volume changes a by 0.07%, b by 0.05% and c by 0.89%, and the angles too. The r²SCAN+rVV10 gap changes by +54 meV when squeezed and by −50 meV when stretched, so dE/d ln V is −2.60 eV and dE/dP is 113.7 meV per GPa. The gap stays direct, so the least direct gap has nearly the same slope.", "The remaining notes are on the crystal's structure and ground state.", "The crystal's relaxation began in space group P-1 with 8 atoms in the primitive cell, and ended within 0.03 Å of the higher symmetry of space group P2/m."]}, "run_times": {"this_property": ["r²SCAN+rVV10 relaxation in a fixed cell, 11 runs (8 atoms, 360 k-points): from 11 s (1 step) to 23 s (5 steps) on 16 vCPUs (Intel Xeon), summing to 3.2 min.", "r²SCAN+rVV10 single point with band energies, 3 runs (8 atoms, 80 k-points, bands at 134 k-points): 11 to 12 s each on 4 vCPUs (Intel Xeon), summing to 34 s.", "Together these used 54 vCPU-minutes."]}}